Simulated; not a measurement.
{"formula": "HgSn3SbP", "space_group": "P2_1/m", "property": "relaxed structure and formation energy", "method": {"name": "r²SCAN+rVV10", "program": "dft", "known_error": "On compounds with a large volume per atom in our tests, it missed measured formation enthalpies by 0.06 eV per atom and volumes by 1.7% on average. Its competing phases and elements may have used any of our builds. Put on one zero, their energies agreed within 0.13 meV per atom in nine of ten, but about one magnetic run in fifty ended in another state."}, "notes": ["A learned potential took the relaxation's first steps, and DFT finished it. No distortion of lower symmetry was looked for, except any that an order of spins or orbitals brings, so the crystal may be unstable against one.", "The values with spin–orbit coupling rest on a further run, with no atom moved. All the others leave it out.", "The hull is built from a list of measured and predicted phases of these elements, in the same method. Most of those were relaxed by a learned potential and then loosely by DFT, which in a few left the potential's cell as it was.", "The states at the Fermi level are averaged over about 0.1 eV.", "A label such as Sn1 counts that element's sites, in the structure's order.", "Our list of phases has no other structure of this formula, so none was compared."], "structure": {"cell": {"a": 7.206, "b": 4.022, "c": 11.468, "beta": 102.54}, "sites": [["Hg", "2e", 0.1435, 0.25, 0.179], ["Sn", "2e", 0.0674, 0.25, 0.6812], ["Sn", "2e", 0.546, 0.25, 0.6796], ["Sn", "2e", 0.7359, 0.25, 0.0147], ["Sb", "2e", 0.7364, 0.25, 0.4455], ["P", "2e", 0.3799, 0.25, 0.8709]], "relaxed_in": "r²SCAN+rVV10", "before_relaxation": {"source": "a calculated one from the Alexandria database", "space_group": "P2_1/m", "cell": {"a": 7.378, "b": 4.094, "c": 11.581, "beta": 103.02}, "sites": [["Hg", "2e", 0.1428, 0.25, 0.1818], ["Sn", "2e", 0.0741, 0.25, 0.6791], ["Sn", "2e", 0.5433, 0.25, 0.6781], ["Sn", "2e", 0.731, 0.25, 0.0164], ["Sb", "2e", 0.7357, 0.25, 0.4477], ["P", "2e", 0.381, 0.25, 0.8702]]}}, "values": {"formation_energy_eV_per_atom": 0.057, "energy_above_hull_meV_per_atom": 83, "cohesive_energy_eV_per_atom": 2.86, "band_gap_eV": 0.0, "states_at_fermi_level_per_eV_per_atom": 0.3, "unenhanced_sommerfeld_coefficient_mJ_per_K2_per_mol_of_atoms": 0.71, "density_g_per_cm3": 7.26, "volume_Å3_per_atom": 27.04, "magnetic_order": "none", "formation_energy_with_spin_orbit_eV_per_atom": 0.058, "band_gap_with_spin_orbit_eV": 0.0, "states_at_fermi_level_with_spin_orbit_per_eV_per_atom": 0.32, "dimensions_of_bonding": 3, "is_polar": false, "nearest_neighbours_Å": {"Sn–P": 2.63, "Sn–Sb": 3.0, "Hg–Sn": 3.13}, "neighbours": {"Hg": "7 Sn at 3.13 to 3.25 Å", "Sn1": "1 P at 2.77 Å, 3 Sb (2 at 3.01 and 1 at 3.19 Å) and 2 Hg at 3.16 Å", "Sn2": "1 P at 2.72 Å, 3 Sb (2 at 3.00 and 1 at 3.27 Å) and 2 Hg at 3.18 Å", "Sn3": "3 P (2 at 2.63 and 1 at 2.73 Å) and 3 Hg (1 at 3.13 and 2 at 3.25 Å)", "Sb": "6 Sn at 3.00 to 3.27 Å [distorted trigonal prism]", "P": "5 Sn at 2.63 to 2.77 Å"}, "shortest_distances_of_other_pairs_Å": {"Sn–Sn": 3.45}, "lowest_mixture_of_other_formulas": [{"formula": "SnP", "space_group": "P-3", "share_of_atoms": 0.333, "formation_energy_eV_per_atom": -0.064, "structure_is_from": "our own calculations"}, {"formula": "SnSb", "space_group": "C2/m", "share_of_atoms": 0.333, "formation_energy_eV_per_atom": -0.014, "structure_is_by_analogy": true}, {"formula": "Hg", "share_of_atoms": 0.167}, {"formula": "Sn", "share_of_atoms": 0.167}], "energy_above_that_mixture_meV_per_atom": 83}, "notes_on_the_results": {"notes": ["Through their 1 P, Sn1 and Sn2 each share corners with 4 Sn (Sn–P–Sn 78 to 166°). Through its 3 P, Sn3 shares edges with 2 Sn, and corners with 8 Sn (Sn–P–Sn 88 to 166°). That count leaves out Hg and Sb.", "The formation energy is relative to solid Hg, grey Sn, rhombohedral Sb and black P (measured enthalpies usually start from red P or else from white P, which lies higher).", "No moments survive from a start with parallel spins."]}, "run_times": {"relaxation_and_ground_state": ["The learned potential PET-MAD, first guess at the structure, which DFT may not use (12 atoms): 13 s on 4 vCPUs (Intel Xeon).", "r²SCAN+rVV10 single point, 3 runs (12 atoms): from 10 s (100 k-points, light settings) to 15 s (30 k-points, spin-polarised) on 4 vCPUs, summing to 39 s.", "r²SCAN+rVV10 relaxation (12 atoms, 120 k-points, 8 steps): 64 s on 4 vCPUs (Intel Xeon 6975P-C).", "r²SCAN+rVV10 relaxation (12 atoms, 294 k-points, 5 steps): 23 s on 16 vCPUs (AMD EPYC).", "r²SCAN+rVV10 single point with band energies (12 atoms, 150 k-points, bands at 218 k-points): 1.7 min on 4 vCPUs (Intel Xeon).", "r²SCAN+rVV10 single point with density of states (12 atoms, 70 k-points, 560-point k-mesh for the density of states): 8 s on 16 vCPUs (AMD EPYC).", "r²SCAN+rVV10+SOC single point with density of states (12 atoms, 70 k-points, 560-point k-mesh for the density of states): 56 s on 16 vCPUs (Intel Xeon).", "Together these used 38 vCPU-minutes."]}}